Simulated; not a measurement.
{"formula": "La5Si2BO13", "space_group": "Pm", "property": "surface energy and band edges", "of": {"face": "(1 0 0)", "terminations": ["O, with O at 0.13 Å and SiO at 0.60 Å beneath it as cut", "O, with O at 0.20 Å and BO at 0.67 Å beneath it as cut"]}, "method": {"name": "r²SCAN on a slab", "program": "dft"}, "notes": ["The cut breaks 14.5 La–O (2.43 to 2.75 Å), 1.4 B–O (1.50 Å) and 1.4 Si–O (1.62 Å) bonds per nm², for the two new faces together.", "The slab's two sides differ, so its energy and stress are their means, and any pair of numbers is in the order of the terminations.", "The slab is bare and stoichiometric. A learned potential (PET-OMat) chose its cut.", "The remaining notes are on the crystal's structure and ground state.", "The gap in r²SCAN is typically 20 to 30% too narrow, by our tests."], "caution": "Some of these results are doubtful; see the notes after them.", "structure": {"cell": {"a": 9.532, "b": 7.235, "c": 9.552, "beta": 119.79}, "sites": [["La", "1a", 0, 0, 0], ["La", "1a", 0.2045, 0, 0.7482], ["La", "1a", 0.4925, 0, 0.242], ["La", "1b", 0.2357, 0.5, 0.2309], ["La", "1b", 0.4816, 0.5, 0.9836], ["La", "1b", 0.987, 0.5, 0.7752], ["La", "2c", 0.5872, 0.2482, 0.6713], ["La", "2c", 0.9033, 0.2518, 0.3283], ["Si", "1a", 0.2735, 0, 0.4053], ["Si", "1a", 0.6016, 0, 0.9648], ["Si", "1b", 0.2077, 0.5, 0.5978], ["Si", "1b", 0.6444, 0.5, 0.3704], ["B", "1a", 0.8347, 0, 0.6261], ["B", "1b", 0.8706, 0.5, 0.0316], ["O", "1a", 0.0781, 0, 0.3267], ["O", "1a", 0.2437, 0, 0.005], ["O", "1a", 0.3679, 0, 0.6011], ["O", "1a", 0.6533, 0, 0.5385], ["O", "1a", 0.7064, 0, 0.8729], ["O", "1a", 0.7216, 0, 0.1587], ["O", "1a", 0.8981, 0, 0.5121], ["O", "1b", 0.1116, 0.5, 0.4014], ["O", "1b", 0.2424, 0.5, 0.9933], ["O", "1b", 0.4021, 0.5, 0.6736], ["O", "1b", 0.5701, 0.5, 0.4895], ["O", "1b", 0.7567, 0.5, 0.8525], ["O", "1b", 0.7804, 0.5, 0.123], ["O", "1b", 0.8406, 0.5, 0.4707], ["O", "2c", 0.1453, 0.318, 0.651], ["O", "2c", 0.3331, 0.1821, 0.348], ["O", "2c", 0.4879, 0.182, 0.906], ["O", "2c", 0.5901, 0.319, 0.2537], ["O", "2c", 0.8906, 0.1686, 0.7346], ["O", "2c", 0.9766, 0.3308, 0.0794]], "relaxed_in": "r²SCAN", "starting_structure": "a calculated one from the Materials Project", "slab": {"atoms": 126, "thickness_A": 24.8, "surface_cell": {"a": 7.24, "b": 9.55, "gamma": 90.0}}}, "values": {"mean_surface_energy_J_per_m2": null, "ionisation_energy_eV": null, "electron_affinity_eV": null}, "ground_state": {"method": "r²SCAN", "program": "dft", "energy_above_hull_meV_per_atom": 5, "magnetic_order": "none"}, "notes_on_the_results": {"notes": ["As cut, the slab has an electric field inside, from a polar cut or from charge that passes between its sides, and it wasn't relaxed. Another termination of this face needn't have one. Such a field tilts a slab's levels, and makes its energy depend on its thickness. So its figures are unreliable, and none is given as a value."], "on_the_method": {"known_error": "None applies, since it gives no value."}}, "run_times": {"this_property": ["The learned potential PET-OMat, first guess at the structure, which DFT may not use (42 atoms): 21 s on 4 vCPUs (AMD EPYC).", "The learned potential PET-OMat, screening and relaxations of candidate slabs, 5 runs (at most 128 atoms): from 2.0 min (1 face) to 9.7 min (12 faces) on 16 vCPUs, summing to 20 min.", "r²SCAN single point, 28 runs: from 14 s (42 atoms, 3×3×3 k-mesh) to 8.4 min (126 atoms, 30 k-points, cell with vacuum) on 16 vCPUs, summing to 66 min.", "r²SCAN relaxation in a fixed cell, 4 runs (4 k-points, cell with vacuum): from 63 s (84 atoms, 6 steps) to 2.5 min (126 atoms, 8 steps) on 16 vCPUs (AMD EPYC), summing to 6.9 min.", "r²SCAN single point with band energies, 3 runs: from 17 s (42 atoms, 20 k-points, bands at 1 k-point) to 3.8 min (126 atoms, 6 k-points, bands at 14 k-points, cell with vacuum) on 16 vCPUs, summing to 7.1 min.", "r²SCAN single point with band energies (42 atoms, 12 k-points, bands at 1 k-point): 35 s on 4 vCPUs (AMD EPYC).", "HSE06 single point with band energies (42 atoms, 12 k-points, bands at 1 k-point): 16 s on 32 vCPUs (AMD EPYC).", "HSE06 single point, 2 runs (84 atoms, 4 k-points, cell with vacuum): 3.2 to 3.4 min each on 16 vCPUs (AMD EPYC).", "Together these used 29 vCPU-hours.", "These runs were for 7 cuts of its faces together."]}}